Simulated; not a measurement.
{"formula": "PuH2I3", "space_group": "P-1", "property": "Bader charges", "method": {"name": "r²SCAN+rVV10, with Bader's analysis of the density", "program": "our DFT code", "known_error": "In our tests on over 100 crystals, our DFT code's and VASP's mean charges of an element differed by 0.01 e in the median, and by about 0.3 e at most, in perchlorates, where our DFT code's match a calculation with all the electrons."}, "notes": ["A Bader charge is not an oxidation state: in a salt it's usually smaller, and in an alloy it also counts how the atoms share the space.", "Our own script averages the atoms' charges, and gives any maximum of the density on a bond between two like atoms of a non-metal or metalloid to those atoms.", "The values leave out spin–orbit coupling.", "The remaining notes are on the crystal's structure and ground state.", "A partly filled 5f shell has several states in r²SCAN, and a calculation can end in one that is up to 0.1 eV per atom above the lowest, with another gap and another ranking of the magnetic orders.", "r²SCAN puts the filled 5f levels of plutonium too high and the empty ones too low, so the real gap may be much wider than r²SCAN's, as it was by 1.5 to 2 eV in our tests of three dioxides.", "With spin–orbit coupling a gap in r²SCAN+rVV10 is usually too narrow, so it needn't be nearer the real one than the gap without.", "r²SCAN+rVV10 can choose the wrong magnetic order, or give one to a crystal that really has none."], "caution": "The crystal's structure or ground state is in some doubt; see the notes after the results.", "values": {"mean_charges_e": {"Pu": 1.75, "H": -0.01, "I": -0.58}, "mean_basin_volumes_Å3": {"Pu": 23.0, "H": 10.4, "I": 52.9}}, "structure": {"cell": {"a": 7.957, "b": 8.042, "c": 9.241, "alpha": 98.44, "beta": 126.5, "gamma": 105.71}, "sites": [["Pu", "1a", 0, 0, 0], ["Pu", "1d", 0.5, 0, 0], ["H", "2i", -0.0674, 0.3781, 0.6251], ["H", "2i", 0.0312, 0.3891, 0.7254], ["I", "2i", -0.0352, 0.8405, 0.6513], ["I", "2i", 0.3255, 0.8085, 0.1858], ["I", "2i", 0.4503, 0.3353, 0.1573]], "relaxed_in": "r²SCAN+rVV10", "starting_structure": "a calculated one from the Alexandria database"}, "ground_state": {"method": "r²SCAN+rVV10", "program": "our DFT code", "energy_above_hull_meV_per_atom": 50, "magnetic_order": "ferromagnetic", "kind_of_order_is_decided_in_this_method": false}, "notes_on_the_results": {"notes": ["The basins leave out 4% of the cell, where the density is under 0.001 electrons per bohr³.", "The remaining notes are on the crystal's structure and ground state.", "The crystal's relaxation moved far from the starting structure.", "The ground state's moments on plutonium are the spins alone, without the orbital moments that spin–orbit coupling brings. The real moments on plutonium, and their order, may be quite different, or they may vanish.", "The magnetic order is undecided, since the lowest states are too close to rank with confidence."]}, "run_times": {"this_property": ["Our DFT code, r²SCAN+rVV10 single point with Bader charges (12 atoms, 120 k-points, spin-polarised): 3.2 min on 16 vCPUs (Intel Xeon)."]}}